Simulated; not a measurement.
{"formula": "Gd2Si2O7", "space_group": "P-1", "property": "surface energy and band edges", "of": {"face": "(0 1 -1)", "termination": "3 O, with O at 0.14 Å beneath it as cut"}, "method": {"name": "r²SCAN on a slab, with HSE06 for the band edges that are marked so", "program": "dft", "known_error": "Magnets with a gap are untested, and on ten faces of other crystals ionisation energies were on average 0.8 eV too low in r²SCAN and 0.4 eV off in HSE06, and up to 1.7 and 1.1 too low."}, "notes": ["The cut parts groups that share a corner in the crystal, and leaves the bridging O on only one of them. Such a face may bond again in a way that wasn't found, and lie much lower.", "The slab was started in the crystal's magnetic order, and no other was tried at the face.", "The band edges are the crystal's own, and leave out the face's states in the gap.", "The moments are sizes, for each element's outermost atoms, however deep those lie. Each is within a sphere whose radius is about 0.4 of its atom's shortest bond, so a change in that bond at the face changes the value by that alone.", "The cut breaks 8.9 Gd–O (2.35 to 2.81 Å) and 4.5 Si–O (1.63 to 1.65 Å) bonds per nm², for the two new faces together.", "The slab's atoms weren't shaken in DFT, so any distortion that orders the orbitals at the face may have been missed. In our tests with a U on six faces whose ions have a choice of orbitals, shaking lowered two surface energies, by 12 and 23%.", "The slab is bare and stoichiometric. A learned potential (PET-OMat, with Tb for Gd) chose its cut and starting positions, from which r²SCAN relaxed it, with its middle held. A reconstruction may have been missed.", "The remaining notes are on the crystal's structure and ground state.", "The gap in r²SCAN is typically 20 to 30% too narrow, by our tests.", "r²SCAN can choose the wrong magnetic order, or give one to a crystal that really has none."], "caution": "Some of these results are doubtful; see the notes after them.", "values": {"surface_energy_J_per_m2": 1.08, "ionisation_energy_eV": 7.53, "electron_affinity_eV": 3.16, "ionisation_energy_hse06_eV": 8.35, "electron_affinity_hse06_eV": 1.94, "gap_at_face_eV": 3.78, "filled_surface_states_above_valence_top_eV": 0.31, "empty_surface_states_below_conduction_bottom_eV": 0.29, "tensile_surface_stress_averaged_over_directions_N_per_m": 2.7, "outer_atoms_move_out_from_slab_middle_A": {"O": {"least": -0.19, "greatest": 0.5}}, "moment_within_spheres_of_topmost_atoms_μB": {"Gd": 6.84}, "their_moment_within_spheres_in_the_crystal_μB": {"Gd": 6.86}}, "structure": {"cell": {"a": 6.679, "b": 6.713, "c": 12.137, "alpha": 94.05, "beta": 90.74, "gamma": 91.53}, "sites": [["Gd", "2i", 0.0518, 0.3267, 0.1165], ["Gd", "2i", 0.118, 0.0873, 0.3598], ["Gd", "2i", 0.3317, 0.8254, 0.1068], ["Gd", "2i", 0.3659, 0.2313, 0.6312], ["Si", "2i", 0.1476, 0.6244, 0.3839], ["Si", "2i", 0.1528, 0.151, 0.8834], ["Si", "2i", 0.3754, 0.7308, 0.5955], ["Si", "2i", 0.4883, 0.67, 0.8248], ["O", "2i", 0.0007, 0.6667, 0.0819], ["O", "2i", 0.0025, 0.9904, 0.8149], ["O", "2i", 0.0328, 0.2322, 0.5721], ["O", "2i", 0.0773, 0.419, 0.3164], ["O", "2i", 0.2276, 0.91, 0.6215], ["O", "2i", 0.2329, 0.0869, 0.0016], ["O", "2i", 0.2894, 0.7759, 0.3157], ["O", "2i", 0.2888, 0.5757, 0.493], ["O", "2i", 0.3028, 0.7101, 0.9059], ["O", "2i", 0.3431, 0.2142, 0.8127], ["O", "2i", 0.3588, 0.4867, 0.1277], ["O", "2i", 0.3784, 0.1376, 0.2093], ["O", "2i", 0.3991, 0.5801, 0.6968], ["O", "2i", 0.4168, 0.173, 0.4453]], "relaxed_in": "r²SCAN", "starting_structure": "a measured one from the Crystallography Open Database", "slab": {"atoms": 132, "thickness_A": 18.1, "surface_cell": {"a": 6.68, "b": 13.45, "gamma": 88.6}}}, "ground_state": {"method": "r²SCAN", "program": "dft", "energy_above_hull_meV_per_atom": 0, "magnetic_order": "ferrimagnetic", "kind_of_order_is_decided_in_this_method": false}, "notes_on_the_results": {"notes": ["Relaxing forms new Si–O bonds of 1.60 Å in place of severed ones.", "It moves O atoms by up to 1.8 Å, so the values are of a face that has rearranged, and may no longer end as it was cut.", "Another cut of this face gives 1.17 J/m².", "The remaining notes are on the crystal's structure and ground state.", "The magnetic order is undecided, since the lowest states are too close to rank with confidence. Its opposed Gd moments are equal, as in an antiferromagnet, and it counts as ferrimagnetic only because no symmetry relates their sites."]}, "run_times": {"this_property": ["The learned potential PET-OMat, first guess at the structure, which DFT may not use (44 atoms): 21 s on 4 vCPUs (AMD EPYC).", "The learned potential PET-OMat, screening and relaxations of candidate slabs, 4 runs: from 3.9 min (at most 96 atoms, 1 face) to 16 min (at most 200 atoms, 6 faces) on 16 vCPUs, summing to 40 min.", "r²SCAN relaxation in a fixed cell, 10 runs (spin-polarised, cell with vacuum): from 47 s (44 atoms, 9 k-points, 7 steps) to 5.5 min (132 atoms, 6 k-points, 7 steps) on 16 vCPUs (AMD EPYC), summing to 26 min.", "r²SCAN single point, 3 runs (spin-polarised): from 64 s (44 atoms, 24 k-points) to 2.2 min (88 atoms, 6 k-points, cell with vacuum) on 4 vCPUs, summing to 5.0 min.", "r²SCAN single point, 15 runs (spin-polarised): from 20 s (44 atoms, 4 k-points, cell with vacuum) to 2.0 min (132 atoms, 6 k-points, cell with vacuum) on 16 vCPUs (AMD EPYC), summing to 15 min.", "r²SCAN single point (88 atoms, 9 k-points, spin-polarised, cell with vacuum): 6 s on one H100 GPU.", "r²SCAN single point with band energies, 6 runs (spin-polarised): from 15 s (44 atoms, 18 k-points, bands at 1 k-point) to 4.4 min (132 atoms, 6 k-points, bands at 17 k-points, cell with vacuum) on 16 vCPUs (AMD EPYC), summing to 18 min.", "r²SCAN single point with band energies (44 atoms, 12 k-points, bands at 1 k-point, spin-polarised): 34 s on 4 vCPUs (AMD EPYC 9R45).", "HSE06 single point with band energies (44 atoms, 12 k-points, bands at 2 k-points, spin-polarised): 57 s on 32 vCPUs (AMD EPYC).", "HSE06 single point, 3 runs (88 atoms, 2 k-points, spin-polarised, cell with vacuum): 23 to 38 min each on 32 vCPUs (AMD EPYC), summing to 87 min.", "HSE06 single point, 2 runs (44 atoms, 4 k-points, spin-polarised, cell with vacuum): 23 to 24 min each on 16 vCPUs (AMD EPYC).", "Together these used 86 vCPU-hours and 6 s of an H100.", "These runs were for 5 cuts of its faces together."]}}